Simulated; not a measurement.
{"formula": "Tl3CuNb2Se12", "space_group": "P2_1/c", "property": "an insulator's optical gap, which is its quasiparticle gap less the exciton's binding", "method": {"name": "G₀W₀ with the Wannier–Mott model, starting from the crystal as relaxed in r²SCAN+rVV10", "program": "dft", "as_run": ["Optical gap by G₀W₀, with the Wannier–Mott model in place of the Bethe–Salpeter equation, in the DFT code, from r²SCAN's states on its structure from r²SCAN+rVV10. Spin–orbit coupling, phonons and the ions' screening are left out."], "by_quantity": ["optical gap: G₀W₀ and the Wannier–Mott model, for the lowest exciton, which may be dark or indirect; with the binding by the Wannier–Mott model"], "in_general": "The lowest singlet exciton's binding energy is taken off G₀W₀'s gap from r²SCAN. Spin–orbit coupling, phonons and the ions' screening are left out. The result missed 45 measured optical gaps above 3 eV by 0.4 eV on average, against HSE06's 0.8. It averaged 0.3 eV too low above 5 eV. Those tests extrapolated the basis, where this calculation takes the DFT code's correction for it, and their errors needn't hold where compact d or f levels form a band edge. The DFT code calculates the quasiparticle levels and solves the equation. Our own scripts extrapolate both in k-points, apply the DFT code's correction for the incomplete basis, subtract the binding from the gap, and use the Wannier–Mott formula for an exciton that is too wide.", "caveats": ["No parameter was fitted to measurement, but r²SCAN is G₀W₀'s usual start here because it came nearest to measured gaps in tests, which may have included this crystal."]}, "notes": ["Optical gap by G₀W₀, with the Wannier–Mott model in place of the Bethe–Salpeter equation, in the DFT code, from r²SCAN's states on its structure from r²SCAN+rVV10. Spin–orbit coupling, phonons and the ions' screening are left out."], "caution": "Some of these results are doubtful; see the notes after them.", "values": {"optical_gap_by_G₀W₀_and_the_Wannier–Mott_model_in_eV": "1.63 (with the binding by the Wannier–Mott model)", "energy_of_the_lowest_direct_exciton_by_G₀W₀_and_the_Wannier–Mott_model_in_eV": 1.63, "excess_of_the_least_direct_gap_over_the_band_gap_by_G₀W₀_before_the_exciton_in_eV": 0, "binding_energy_of_the_exciton_that_the_optical_gap_counts_in_eV": "0.1 (by the Wannier–Mott model)", "band_gap_by_G₀W₀_before_the_exciton_in_eV": 1.73, "is_found_to_have_a_dark_or_weak_lowest_exciton_with_no_bright_line_within_0.4_eV_(counted_as_no_if_its_brightness_isn't_calculated)": false}, "structure": {"cell": {"a": 9.583, "b": 13.257, "c": 16.919, "beta": 117.73}, "sites": [["Tl", "4e", 0.1108, 0.0908, 0.2341], ["Tl", "4e", 0.2436, 0.5778, 0.9962], ["Tl", "4e", 0.3287, 0.1175, 0.8513], ["Cu", "4e", 0.1073, 0.188, 0.4279], ["Nb", "4e", 0.216, 0.7251, 0.2212], ["Nb", "4e", 0.4083, 0.2235, 0.5839], ["Se", "4e", 0.0032, 0.6407, 0.6309], ["Se", "4e", 0.0007, 0.1116, 0.0167], ["Se", "4e", 0.0615, 0.7059, 0.7992], ["Se", "4e", 0.0824, 0.564, 0.1585], ["Se", "4e", 0.1276, 0.2285, 0.573], ["Se", "4e", 0.3325, 0.7209, 0.6189], ["Se", "4e", 0.3512, 0.6587, 0.3947], ["Se", "4e", 0.3626, 0.6019, 0.8239], ["Se", "4e", 0.3606, 0.158, 0.4379], ["Se", "4e", 0.394, 0.0834, 0.0632], ["Se", "4e", 0.3895, 0.0662, 0.6698], ["Se", "4e", 0.4964, 0.6784, 0.2456]], "relaxed_in": "r²SCAN+rVV10", "starting_structure": "a measured one from the Crystallography Open Database"}, "notes_on_the_results": {"notes": ["Band gap by G₀W₀: 1.73 eV, direct, at Γ. Other k-points, in another valley or along a flat band, lie so near an edge in energy that whether the gap is direct is too close to tell. Taken at face value, the valence band is 0.03 eV lower at a point near k = (0.28, 0, −0.72) than at Γ, and the conduction band is 0.01 eV higher at the zone-boundary point k = (0.5, 0.5, 0) than at Γ. In r²SCAN+rVV10 the conduction-band bottom is at a point near k = (0.5, 0.45, 0), where G₀W₀'s band is too near its own bottom to tell which is lower. Here k is in the reciprocal axes of the conventional cell.", "The exciton is too wide for the equation's k-meshes, so its binding there isn't settled. The Wannier–Mott model stands in, with r²SCAN's masses and an electronic permittivity of 9.92 by perturbation theory. It gives a binding energy of 0.10 eV. These bands suit that model poorly, so the value is rough. The exciton's brightness isn't calculated.", "Optical gap: 1.63 eV, with a numerical error of about 0.26 eV. That error's share from the basis isn't measured for this crystal, but is taken as 40% of G₀W₀'s correction for it, and at least 0.25 eV.", "The compact d levels of Cu converge very slowly with the basis in GW, so where they form a band edge, the gap rests on the DFT code's correction for that basis, and may be off by a few tenths of an eV. Spin–orbit coupling narrows r²SCAN's gap by 0.03 eV, which isn't included."], "on_the_method": {"caveats": ["The exciton is too wide for the equation's k-meshes, so its binding there isn't settled. The Wannier–Mott model stands in, with r²SCAN's masses and an electronic permittivity of 9.92 by perturbation theory. It gives a binding energy of 0.10 eV. These bands suit that model poorly, so the value is rough.", "The compact d levels of Cu converge very slowly with the basis in GW, so where they form a band edge, the gap rests on the DFT code's correction for that basis, and may be off by a few tenths of an eV."], "uncertainty_of_the_calculation": {"optical gap": "0.26 eV"}}}, "run_times": {"this_calculation": ["G₀W₀@r²SCAN quasiparticle energies with their ground state, 2 runs (72 atoms, 4,872 bands, 100 eV screening cutoff): 2.0 min (2 k-points) and 5.3 min (4 k-points) on 60 vCPUs (AMD EPYC).", "G₀W₀@r²SCAN quasiparticle energies without the basis correction, with their ground state (72 atoms, 4 k-points, 4,872 bands, 100 eV screening cutoff): 3.2 min on 60 vCPUs (Intel Xeon).", "G₀W₀@r²SCAN quasiparticle energies with the basis correction, with their ground state (72 atoms, 4 k-points, 2,946 bands, 100 eV screening cutoff): 11 min on 60 vCPUs (Intel Xeon).", "r²SCAN+rVV10 single point with band energies (72 atoms, 6 k-points, bands at 1 k-point): 1.9 min on 16 vCPUs (Intel Xeon).", "r²SCAN single point, 2 runs (72 atoms): 28 s (6 k-points) and 67 s (24 k-points) on 16 vCPUs (AMD EPYC).", "r²SCAN single point with band energies, 6 runs (72 atoms): from 42 s (6 k-points, bands at 3 k-points) to 8.5 min (6 k-points, bands at 47 k-points) on 16 vCPUs, summing to 21 min.", "r²SCAN DFPT permittivity and Born charges with their ground state (72 atoms, 24 k-points): 3.0 h on 32 vCPUs (AMD EPYC).", "BSE@r²SCAN singlet and triplet excitons with their ground state and RPA screening, 2 runs (72 atoms, 4 k-points, 32 valence and 12 conduction bands, 1,528 empty bands in the screening, 50 eV screening cutoff): 49 to 64 min each on 16 vCPUs (Intel Xeon).", "BSE@r²SCAN singlet and triplet excitons with their ground state and RPA screening (72 atoms, 16 k-points, 32 valence and 12 conduction bands, 1,528 empty bands in the screening, 50 eV screening cutoff): 79 min on 60 vCPUs (AMD EPYC).", "BSE@r²SCAN singlet and triplet excitons with their ground state and RPA screening (72 atoms, 6 k-points, 32 valence and 12 conduction bands, 1,528 empty bands in the screening, 50 eV screening cutoff): 26 min on 32 vCPUs (AMD EPYC).", "r²SCAN+SOC single point with band energies (72 atoms, 6 k-points, with a search for the band edges over many further k-points): 6.2 min on 16 vCPUs (AMD EPYC).", "Together these used 248 vCPU-hours."]}}